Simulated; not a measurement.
{"film": "amorphous La₂Hf₂O₇", "guest": "Li", "method": "Plane-wave PAW DFT in our DFT code, at Γ, in fixed periodic cells with one added atom of the guest. Many starts were proposed by a learned potential, and r²SCAN found every structure here, with a cutoff of 330 eV, coarse grids and a held total spin. Energies are single points at those structures, with a free spin and the program's search for lower electronic states, in r²SCAN, r²SCAN+rVV10 and PBEsol at 570 eV, and in HSE06 and DD-PBE0 at 510 eV. (The cutoffs are smooth, and the program's warnings quote their upper ends, 10% higher.) Another method may prefer another site, spin or path than r²SCAN's. DD-PBE0 is PBE0 with 1/ε∞ of exact exchange, here 0.24. A full shell with a wide gap was tested for a magnetic state only in r²SCAN. There is no spin–orbit coupling, and no thermal or zero-point term. A cell's highest filled and lowest empty Kohn–Sham levels are given where they lie at the guest, shifted for its images, which can put them outside the gap.", "cells": "The film is modelled by 6 periodic cells, with no surface, which were chosen from 8 for a low energy and a wide gap. First the learned potential PET-MAD-S 1.6 quenched them from the melt at a median rate of about 80 K/ps, with springs to keep hot anions from pairing. r²SCAN, in an earlier build of our DFT code, then aged each by keeping whichever of over 100 local disturbances lowered it, and r²SCAN+rVV10 relaxed it to zero stress. This record uses 2 of them.", "check_against_measurements": "We found no measured energy of solution or charge level to check these against. Ten ions' bonds in silica, two silicate glasses and As₂Se₃ were a mean of 3.7% from those in X-ray absorption, and mostly too long, which missed our mark of 3%. The measured ions have compensating charges nearby, which these lack, and six are in a glass of another composition.", "known_errors": "Cells scatter by a median 0.14 eV, and in 10 trials another seed's first search moved the stablest energy by a mean of 0.15 eV (each about 6% of a typical one), and at worst by 0.65 eV. In cells four times as large, 9 energies at charge +1 moved by a mean of 0.02 eV (about 1%), 16 at +2 by 0.10 eV (2%), and 10 at higher charges by 0.25 eV (5%), and at worst by 0.53 eV. About a tenth of charged sites have a potential that is centred away from the guest, and can be further off. VASP's r²SCAN, at the same structures, differed from 21 energies of solution by a mean of 0.04 eV (1.5%). A search twice as hard found a site over 0.1 eV lower for 16 of 81 charges, and ended that much higher for 3. Real films have rarer and deeper sites, and other defects, than a few small cells do, and their density may differ.", "film_alone": {"atoms_in_a_cell": {"Hf": 20, "La": 20, "O": 70}, "density_g_per_cm3": 7.73, "r²SCAN_permittivity_at_Γ_as_a_median_of_three_cells": {"static": 21.91, "optical": 4.13}, "gap_at_Γ_eV": {"r²SCAN": 4.1, "r²SCAN+rVV10": 4.03, "PBEsol": 3.6, "HSE06": 5.19, "DD-PBE0": 5.84}}, "definitions": "An energy of solution is that of moving one atom from its own crystal (bcc Li, relaxed in each semilocal method on a dense mesh), or from the vacuum, to the lowest site found in a cell. Any electrons go to or from the middle of that method's gap. A real contact sets another Fermi level, and each eV higher adds the charge × 1 eV, so a negative energy needn't mean that the metal dissolves. A charge is the whole cell's, and needn't be the guest's oxidation state. Its images are corrected by Kumagai and Oba's scheme. Charges from 0 to +1 were tried. A learned potential relaxed over 100 starts in a cell, in its voids and its bonds, and at each charge r²SCAN relaxed the lowest few and some others. The guest replaces no atom, so a slow reaction with the film could end lower. A charge has values only if r²SCAN leaves no loose electron, hole or spin in the film in at least half of the cells, though the film's own bonds may take up or give a pair of electrons. A level under 0 or over the gap lies in a band. Two of the film's atoms count as bonded up to 0.33 Å over their covalent radii's sum, unless both are Si, Ge, B or P and they share two or more N, O or C neighbours. A bond is listed as broken or made only if their distance also changes by over 0.5 Å, and a metal's contacts with metals, Si or Ge aren't listed.", "stablest_charge_at_mid-gap": {"r²SCAN": "+1", "r²SCAN+rVV10": "+1", "PBEsol": "+1", "HSE06": "+1", "DD-PBE0": "+1"}, "its_mean_energy_of_solution_eV": {"from_its_crystal": {"r²SCAN": -1.9, "r²SCAN+rVV10": -1.98, "PBEsol": -1.87}, "from_the_free_atom": {"r²SCAN": -3.48, "r²SCAN+rVV10": -3.6, "PBEsol": -3.55, "HSE06": -3.62, "DD-PBE0": -3.62}}, "references'_moments_μB": {"the_free_atom": 1.0}, "methods_agree_on": {"the_sign_from_its_crystal": true, "the_sign_from_the_free_atom": true}, "by_charge": {"+1": {"mean_from_its_crystal_eV": {"r²SCAN": -1.9, "r²SCAN+rVV10": -1.98, "PBEsol": -1.87}, "mean_from_the_free_atom_eV": {"r²SCAN": -3.48, "r²SCAN+rVV10": -3.6, "PBEsol": -3.55, "HSE06": -3.62, "DD-PBE0": -3.62}, "r²SCAN_lowest_sites": {"cell 1": {"from_its_crystal_eV": -1.92, "charge_correction_in_that_eV": 0.07, "film's_bonds_changed": {"broken": {"La–O": 1}}, "neighbours_Å": "O 1.83, O 1.84, O 1.91, O 2.07, La 2.82", "guest's_Bader_charge_e": 0.87, "cell's_moment_μB": 0, "atoms_within_3.6_Å_of_the_guest_xyz": "O 1.70 0.63 0.25; O -0.72 1.38 -0.97; O -0.71 -0.44 1.71; O 0.97 -1.16 -1.40; Hf -0.84 -2.39 1.19; La 1.41 1.04 -2.21; Hf 2.54 -1.40 -0.16; O -1.41 -2.38 -0.90; O 1.22 -2.61 0.91; La 0.05 3.09 0.46; La -2.88 0.61 1.43; Hf -0.21 -2.25 -2.67; Hf 2.71 1.25 1.84; O -3.46 0.00 -0.76; O 1.47 0.44 3.21; O -0.48 -0.28 -3.52"}, "cell 2": {"from_its_crystal_eV": -1.88, "charge_correction_in_that_eV": 0.05, "film's_bonds_changed": {"broken": {"Hf–O": 1, "La–O": 4}, "made": {"La–O": 4}}, "neighbours_Å": "O 1.82, O 1.86, O 1.89, O 2.37", "guest's_Bader_charge_e": 0.88, "cell's_moment_μB": 0, "atoms_within_3.6_Å_of_the_guest_xyz": "O 0.45 1.69 0.51; O -0.80 -0.99 1.37; O 1.31 -1.32 -0.35; O -1.28 -0.84 -1.80; Hf 0.83 -0.97 -2.28; O 0.88 1.06 -2.38; Hf 0.42 -2.71 1.02; La -1.15 0.95 2.57; O -1.63 2.35 -1.73; La -2.89 -1.60 0.58; Hf -0.44 3.32 -0.36; O 1.97 -1.88 2.18; Hf 2.04 2.51 1.54; O 3.02 0.72 1.79"}}}}, "charges_with_no_value": {"0": "In r²SCAN an electron lies in the film, away from the guest, in most or all of the cells."}, "doubts": ["Some of these results are doubtful; see the notes after them."], "notes_on_the_results": {"doubts": ["At charge +1 in cell 2, the film ends 0.08 eV lower in r²SCAN once the guest is taken out again, and that gain isn't counted."]}, "run_times": ["the guest's starting places, by geometry alone, 2 runs: 6 s each on 4 vCPUs (AMD EPYC 9755).", "relaxations with a learned potential, and not DFT, 8 runs (111 atoms): 5 to 19 s each on one shared H100.", "relaxations at each charge, in r²SCAN at the searches' cutoff, in our DFT code, 2 runs (111 atoms): 39 to 43 s each on one H100.", "single points in r²SCAN, then r²SCAN+rVV10, then PBEsol, with the search for lower states, in our DFT code, 4 runs (110 to 111 atoms): 297 to 515 s each on 8 vCPUs (AMD EPYC 9755, Intel Xeon).", "single points in HSE06, then DD-PBE0, with the search for lower states, in our DFT code, 4 runs (110 to 111 atoms): 18 to 38 s each on one H100.", "relaxations of the film with the guest taken out, in r²SCAN at the searches' cutoff, in our DFT code, 2 runs (110 atoms): 138 to 170 s each on 4 vCPUs (AMD EPYC 9755).", "relaxations at each charge, in r²SCAN at the searches' cutoff, in our DFT code: 3 s on 4 vCPUs (AMD EPYC 9755).", "single points in r²SCAN, with the search for lower states, in our DFT code (110 atoms): 137 s on 8 vCPUs (AMD EPYC 9755).", "the free atom in r²SCAN, in our DFT code (1 atoms): 29 s on 8 vCPUs (AMD EPYC).", "the free atom in r²SCAN+rVV10, in our DFT code (1 atoms): 35 s on 8 vCPUs (AMD EPYC).", "the free atom in PBEsol, in our DFT code (1 atoms): 17 s on 8 vCPUs (AMD EPYC).", "the free atom in HSE06, in our DFT code (1 atoms): 22 s on 8 vCPUs (AMD EPYC).", "the free atom in DD-PBE0, in our DFT code (1 atoms): 22 s on 8 vCPUs (AMD EPYC).", "the guest's own crystal, relaxed in r²SCAN, in our DFT code (1 atoms): 8 s on 8 vCPUs (AMD EPYC).", "the guest's own crystal, relaxed in r²SCAN+rVV10, in our DFT code (1 atoms): 10 s on 8 vCPUs (AMD EPYC).", "the guest's own crystal, relaxed in PBEsol, in our DFT code (1 atoms): 7 s on 8 vCPUs (AMD EPYC)."]}